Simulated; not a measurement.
{"formula": "Ba2Mg(BO3)2", "space_group": "R-3m", "property": "point defect", "of": {"defect": "Ba vacancy"}, "method": {"name": "HSE06 supercell at one k-point, with the atoms held where r²SCAN left them after a search in PBEsol, and corrected for its size", "program": "VASP 6.6.1, with our DFT code for the band gap and the permittivities, and pydefect 0.10.1 for the correction", "known_error": "This sort of defect wasn't checked systematically, but donors' levels deeper than 0.1 eV were 0.3 eV from measured ones on average, and anion vacancies' 0.5 eV; it binds localised holes less deeply than our study in r²SCAN, by up to 2 eV in the widest gaps."}, "notes": ["Charges from +2 to −2 were calculated, in a supercell of 66 atoms whose images lie 9.9 Å apart. There, at one mean-value k-point, away from Γ, VASP relaxed 26 defect structures with PBEsol, and then, with r²SCAN, the best at each charge that the defect held. A relaxation stops, often at its first step in the second functional, once it is predicted to gain under 4 meV more in the first or 8 meV in the second, and that gain is counted. One that runs out of steps may have up to 50 meV left. The size correction (after Kumagai and Oba) uses a static permittivity of 10.7 to 12.5 by axis.", "At a charge of 0 or above, the vacancy's holes can bond the anions around it in many ways. So further starting structures brought those anions together, or moved one towards the empty site. The most promising new structures, if any, were also relaxed in r²SCAN, and count where it finds them clearly lower. A still lower one isn't ruled out.", "The remaining notes are on the crystal's structure and ground state.", "The gap in r²SCAN is typically 20 to 30% too narrow, by our tests."], "caution": "Some of these results are doubtful; see the notes after them.", "structure": {"cell": {"a": 5.352, "c": 16.563}, "sites": [["Ba", "6c", 0, 0, 0.2238], ["Mg", "3a", 0, 0, 0], ["B", "6c", 0, 0, 0.4101], ["O", "18h", 0.1495, 0.8505, 0.5908]], "relaxed_in": "r²SCAN", "starting_structure": "a measured one from the Crystallography Open Database"}, "values": {"host_band_gap_eV": 6.61, "stable_charges": [0, -1, -2], "further_charges_may_be_stable": true, "transition_levels": [{"charges": "0/-1", "above_valence_band_eV": null, "below_conduction_band_eV": null}, {"charges": "-1/-2", "above_valence_band_eV": 0.74, "below_conduction_band_eV": 5.87}]}, "ground_state": {"method": "r²SCAN", "program": "our DFT code", "energy_above_hull_meV_per_atom": 0, "magnetic_order": "none"}, "notes_on_the_results": {"notes": ["VASP then ran HSE06 on two of the defect's structures and on the perfect cell, with the atoms held. Those are the states that were stable in r²SCAN or might become so, and the hybrid hasn't tested any other charge. The valence-band top is the perfect cell's highest level, moved by r²SCAN's step from its k-point to the true top, and the gap of 6.6 eV is HSE06's by our DFT code.", "As the Fermi level rises through the gap, the defect's charge goes from 0 to −1, then −2. (0/−1) isn't settled: at a charge of 0, a further hole may well be held like the one before it, but this method can't show by how much. (−1/−2) lies 0.74 eV above the valence-band top and 5.87 eV below the conduction-band bottom. It isn't known whether the defect can turn positive.", "Counting from the valence-band top, the study from r²SCAN's energies, in the same gap, has (0/−1) not settled; (−1/−2) at 1.49 eV. That study's energy at a charge of −1 isn't plain r²SCAN's, whose self-interaction tends to spread a carrier. The trapped hole's energy is taken from its orbital, as calculated in the same structure without that carrier.", "At a charge of −2, its 9 nearest O (at first 2.74 to 2.98 Å away) move by up to 0.3 Å outwards, and its 4 nearest B (at first 3.08 to 3.14 Å away) move by under 0.05 Å on average. At a charge of −1, with one unpaired electron and 58% of the atoms' spin on one O, its 9 nearest O (at first 2.74 to 2.98 Å away) move by up to 0.3 Å outwards, and its 4 nearest B (at first 3.08 to 3.14 Å away) move by under 0.05 Å on average.", "With self-interaction taken out, the study in r²SCAN traps a hole 1.49 eV from the valence-band top, at a charge of −1. Methods can differ by half an eV or more on such a carrier, even on one structure.", "HSE06 often makes so wide a gap too narrow, by a few tenths of an eV or, in the widest, by over 2 eV, so levels may lie further from one edge or both than is given, and one just inside the true gap may be missed."]}, "run_times": {"this_property": ["Our DFT code, r²SCAN single point (11 atoms, 108 k-points): 3 s on 4 vCPUs (AMD EPYC 9R45).", "Our DFT code, HSE06 single point with band energies (11 atoms, 50 k-points, bands at 1 k-point): 16 s on 16 vCPUs (AMD EPYC).", "Our DFT code, r²SCAN single point with band energies (11 atoms, 196 k-points, bands at 4 k-points): 7 s on 4 vCPUs (AMD EPYC).", "Our DFT code, r²SCAN DFPT Γ-point phonons, permittivity and Born charges with their ground state (11 atoms, 108 k-points, further k-points of its own for the field's response): 48 s on 4 vCPUs (Intel Xeon 6975P-C).", "pydefect, finite-size charge corrections, 35 runs: 2 to 5 s each on 4 vCPUs (AMD EPYC), summing to 91 s.", "Its runs, timed or not, include those on the perfect crystal, and the semilocal search for the defect's structures."]}}